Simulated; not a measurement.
{"formula": "Hf2Zr6Pd3Ag", "space_group": "P4/mmm", "property": "electric field gradients and quadrupole couplings", "method": {"name": "r²SCAN", "program": "our DFT code", "known_error": "In our tests on 74 crystals, 83 quadrupole couplings of various elements lay typically 10% from the measured ones, and within 25% four times in five, though small ones can be far off."}, "notes": ["The gradients are for atoms at rest. Vzz is the tensor's principal value of largest size. A coupling is the size of eQVzz/h, for the isotope's tabulated quadrupole moment Q (Stone, IAEA, INDC(NDS)-0833, 2021). A site's number counts its element's sites in the structure's order.", "Spin–orbit coupling is left out, which can move the gradients at and beside Hf. In our tests it moved some heavy elements' by next to nothing, and Bi's in Bi₂Se₃ by over half."], "caution": "Some of these results are doubtful; see the notes after them.", "structure": {"cell": {"a": 3.3, "c": 22.213}, "sites": [["Hf", "2g", 0, 0, 0.3225], ["Zr", "2g", 0, 0, 0.1693], ["Zr", "2h", 0.5, 0.5, 0.0772], ["Zr", "2h", 0.5, 0.5, 0.4132], ["Pd", "1a", 0, 0, 0], ["Pd", "2h", 0.5, 0.5, 0.249], ["Ag", "1b", 0, 0, 0.5]], "relaxed_in": "r²SCAN", "starting_structure": "a calculated one, made by putting other elements into a structure from the Materials Project or the Crystallography Open Database and relaxing it with the learned potential PET-OMat"}, "values": {"sites": {"Hf": {"Vzz_1e21_V_per_m2": 5.99, "asymmetry": 0.0, "Vzz_axis": "along c", "isotope": "177Hf", "quadrupole_coupling_size_MHz": 488, "highest_NQR_line_MHz": 105}, "Zr1": {"Vzz_1e21_V_per_m2": 2.96, "asymmetry": 0.0, "isotope": "91Zr", "quadrupole_coupling_size_MHz": 12.6, "highest_NQR_line_MHz": 3.79}, "Zr2": {"Vzz_1e21_V_per_m2": 2.95, "asymmetry": 0.0, "isotope": "91Zr", "quadrupole_coupling_size_MHz": 12.5, "highest_NQR_line_MHz": 3.76}, "Zr3": {"Vzz_1e21_V_per_m2": 2.0, "asymmetry": 0.0, "isotope": "91Zr", "quadrupole_coupling_size_MHz": 8.52, "highest_NQR_line_MHz": 2.56}, "Pd1": {"Vzz_1e21_V_per_m2": -5.98, "asymmetry": 0.0, "isotope": "105Pd", "quadrupole_coupling_size_MHz": 95.4, "highest_NQR_line_MHz": 28.6}, "Pd2": {"Vzz_1e21_V_per_m2": -6.92, "asymmetry": 0.0, "isotope": "105Pd", "quadrupole_coupling_size_MHz": 110, "highest_NQR_line_MHz": 33.1}, "Ag": {"Vzz_1e21_V_per_m2": -6.46, "asymmetry": 0.0}}}, "ground_state": {"method": "r²SCAN", "program": "our DFT code", "energy_above_hull_meV_per_atom": 0, "magnetic_order": "none"}, "notes_on_the_results": {"notes": ["The gradient at Pd1 and Pd2 is what is left of large parts that cancel. In our repeats of gradients over 0.3 × 10²¹ V/m² that passed our other checks, our DFT code's and VASP's sizes differed by over a quarter at 3 of 36 sites of Pd and 12 of 55 of Pt.", "At Zr1, Zr2, Zr3, Pd1, Pd2 and Ag, a coarser mesh of k-points may change the gradient by up to a quarter, or by 0.04 × 10²¹ V/m² where it is small."]}, "run_times": {"this_property": ["Our DFT code, r²SCAN single point with electric field gradients (12 atoms, 784 k-points): 20 s on 16 vCPUs (AMD EPYC).", "Our DFT code, r²SCAN single point with electric field gradients (12 atoms, 484 k-points): 34 s on 4 vCPUs (AMD EPYC).", "Together these used 7.6 vCPU-minutes."]}}